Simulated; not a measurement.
{"formula": "Hg3Te2S", "space_group": "Cmc2_1", "property": "Seebeck coefficient against doping and temperature", "of": {"carriers": "electrons"}, "method": {"name": "Boltzmann equation at a constant relaxation time, on r²SCAN's bands with spin–orbit coupling and without rVV10", "program": "The DFT code and BoltzTraP2 26.3.1", "known_error": "In our tests on six undoped semimetals at 300 K, it had the wrong sign in four, and missed the measured coefficients by 9 to 177 μV/K. In later tests with the DFT code on ScAs and WSi₂, whose bands overlap by over 1 eV, it had the right signs, and missed their small coefficients by up to 7 μV/K. In our tests on 18 doped crystals with gaps under 1 eV in r²SCAN, it missed 76 measured coefficients by 24 μV/K in the median, and nine in ten by under 100."}, "notes": ["BoltzTraP2 interpolated the bands from 124 k-points that symmetry leaves distinct, and misses further points near the edges by about 2 meV.", "The undoped values hang on the gap, and the coefficient above all on the assumption that electrons and holes have the same relaxation time.", "Each mass is that of one parabolic band with as many electrons and the same conductivity or Seebeck coefficient. Those are of the electrons alone, and count the undoped crystal's own among them.", "The values without an axis are for grains of all orientations side by side.", "While one sign of carrier conducts, the coefficient depends on how the relaxation time changes with energy, and not on its length. The second set of values has scattering in proportion to the density of states, which in doped crystals missed measurements by more, nearly always falling short, and sometimes had the wrong sign.", "Doping only moves the Fermi level in the static crystal's bands, which is crude at 10²¹ per cm³. Phonon drag and polarons are left out, and whether the crystal can be so doped or so heated isn't calculated."], "caution": "Some of these results are doubtful; see the notes after them.", "structure": {"cell": {"a": 13.4, "b": 7.676, "c": 7.326}, "sites": [["Hg", "4a", 0, 0.1489, 0], ["Hg", "8b", 0.1555, 0.3214, 0.455], ["Te", "8b", 0.1626, 0.328, 0.8419], ["S", "4a", 0, 0.1563, 0.3481]], "relaxed_in": "r²SCAN+rVV10", "starting_structure": "a calculated one from the Alexandria database"}, "values": {"net_doping_per_cm3": [1e+18, 1e+19, 1e+20, 1e+21], "seebeck_coefficient_microvolt_per_K": {"300 K": [-91, -56, null, null], "600 K": [-79, -88, null, null], "900 K": [-74, -87, null, null]}, "seebeck_coefficient_with_scattering_by_density_of_states_microvolt_per_K": {"300 K": [-86, -21, null, null], "600 K": [-74, -46, null, null], "900 K": [-66, -52, null, null]}, "seebeck_coefficient_by_axis_microvolt_per_K": {"a": {"300 K": [-93, -55, null, null], "600 K": [-81, -88, null, null], "900 K": [-77, -88, null, null]}, "b": {"300 K": [-82, -53, null, null], "600 K": [-71, -83, null, null], "900 K": [-67, -81, null, null]}, "c": {"300 K": [-101, -60, null, null], "600 K": [-86, -94, null, null], "900 K": [-78, -91, null, null]}}, "conductivity_over_relaxation_time_1e18_per_ohm_m_s": {"300 K": [0.74, 2.5, null, null], "600 K": [1.8, 2.8, null, null], "900 K": [3.2, 3.8, null, null]}, "conductivity_over_relaxation_time_by_axis_1e18_per_ohm_m_s": {"a": {"300 K": [0.73, 2.5, null, null], "600 K": [1.8, 2.7, null, null], "900 K": [3.1, 3.7, null, null]}, "b": {"300 K": [0.82, 2.6, null, null], "600 K": [1.9, 2.8, null, null], "900 K": [3.3, 3.8, null, null]}, "c": {"300 K": [0.66, 2.5, null, null], "600 K": [1.8, 2.8, null, null], "900 K": [3.3, 3.9, null, null]}}, "undoped_seebeck_coefficient_microvolt_per_K": {"300 K": -82, "600 K": -76, "900 K": -72}, "undoped_seebeck_coefficient_with_scattering_by_density_of_states_microvolt_per_K": {"300 K": -98, "600 K": -77, "900 K": -67}, "undoped_seebeck_coefficient_by_axis_microvolt_per_K": {"a": {"300 K": -85, "600 K": -78, "900 K": -75}, "b": {"300 K": -72, "600 K": -68, "900 K": -64}, "c": {"300 K": -92, "600 K": -82, "900 K": -76}}, "undoped_conductivity_over_relaxation_time_1e18_per_ohm_m_s": {"300 K": 0.64, "600 K": 1.8, "900 K": 3.2}, "undoped_conductivity_over_relaxation_time_by_axis_1e18_per_ohm_m_s": {"a": {"300 K": 0.63, "600 K": 1.7, "900 K": 3.1}, "b": {"300 K": 0.72, "600 K": 1.9, "900 K": 3.2}, "c": {"300 K": 0.57, "600 K": 1.8, "900 K": 3.2}}, "undoped_carriers_of_each_sign_per_cm3": {"300 K": 1.9e+18, "600 K": 6.3e+18, "900 K": 1.3e+19}, "fermi_level_above_the_conduction_band_bottom_eV": {"300 K": [0.06, 0.17, null, null], "600 K": [0.11, 0.17, null, null], "900 K": [0.16, 0.2, null, null]}, "conductivity_mass_in_electron_masses": {"300 K": [0.093, 0.11, null, null], "600 K": [0.11, 0.12, null, null], "900 K": [0.13, 0.14, null, null]}, "seebeck_mass_in_electron_masses": {"300 K": [0.084, 0.088, null, null], "600 K": [0.09, 0.094, null, null], "900 K": [0.1, 0.1, null, null]}, "highest_power_factor_over_relaxation_time_1e10_W_per_m_K2_s": {"300 K": 0.9, "600 K": 2.4, "900 K": 4.5}, "doping_at_that_power_factor_per_cm3": {"300 K": 5e+18, "600 K": 2e+19, "900 K": 5e+19}, "seebeck_coefficient_at_that_power_factor_microvolt_per_K": {"300 K": -81, "600 K": -76, "900 K": -75}, "gap_of_these_bands_eV": 0.01}, "ground_state": {"method": "r²SCAN+rVV10", "program": "dft", "energy_above_hull_meV_per_atom": 28, "magnetic_order": "none"}, "notes_on_the_results": {"notes": ["The undoped crystal's own electrons and holes change the coefficient by 10 μV/K or more up to 10¹⁸ per cm³ at 300 K, up to 10¹⁹ at 600 K and up to 10¹⁹ at 900 K, and the second set's often at heavier doping and lower temperature too. Those values hang on the gap, and on giving electrons and holes the same relaxation time. r²SCAN usually makes a gap too narrow.", "The bands have next to no gap or overlap, against a gap or overlap of under 0.05 eV without spin–orbit coupling. A narrow gap or an overlap can change much with the method, and these results with it.", "Within 0.3 eV of their bottom, the conduction bands have minima at Γ (one valley).", "If the real crystal has a gap, even HSE06 may leave it too narrow or closed, since the structure was relaxed without one, which can move the bonds that set it.", "A null Seebeck coefficient at one doping is where the Fermi level would lie over 0.5 eV beyond the gap, which wasn't calculated.", "The highest power factor is sought among the dopings of 10¹⁷ to 10²¹ per cm³ that give the coefficient the carriers' own sign, and leave the Fermi level within 0.5 eV of the gap. At 300, 600 and 900 K its coefficient is under 100 μV/K in size, so the carriers' own conduction of heat would leave a poor thermoelectric.", "The remaining notes are on the crystal's structure and ground state.", "The ground state's bands, in r²SCAN+rVV10, touch or overlap only slightly, and that functional can close a real gap."]}, "run_times": {"this_property": ["r²SCAN single point (12 atoms, 36 k-points): 16 s on 4 vCPUs (AMD EPYC).", "r²SCAN single point (12 atoms, 240 k-points): 17 s on 16 vCPUs (AMD EPYC).", "r²SCAN single point with band energies, 2 runs (12 atoms, 120 k-points): 30 s (bands at 122 k-points) and 47 s (bands at 357 k-points) on 16 vCPUs (AMD EPYC).", "r²SCAN single point with band energies, 2 runs (12 atoms, 120 k-points): 30 s (bands at 7 k-points) and 36 s (bands at 11 k-points) on 4 vCPUs (AMD EPYC).", "r²SCAN+SOC single point with band energies, 4 runs (12 atoms, 144 k-points): from 53 s (bands at 31 k-points) to 86 s (bands at 64 k-points) on 16 vCPUs (AMD EPYC), summing to 4.3 min.", "BoltzTraP2, band interpolation and Boltzmann transport (12 atoms, 12 bands, 124 irreducible k-points): 11 s on 4 vCPUs (AMD EPYC).", "BoltzTraP2, band interpolation and search for valleys (12 atoms, 12 bands, 124 irreducible k-points): 7 s on 4 vCPUs (AMD EPYC).", "Together these used 1.7 vCPU-hours."]}}